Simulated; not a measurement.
{"formula": "Sr2Ag4ZnSn3", "space_group": "P-4m2", "property": "optical response and colour of a metal", "method": {"name": "r²SCAN", "program": "dft", "known_error": "In our tests on 21 metals, its reflectance near 633 nm missed the measured one by 4 percentage points in the median, but by 19 to 28 in copper, TiN and AuAl₂, and in an earlier test by 38 in VN."}, "notes": ["The spectrum is that of independent particles, without local fields or spin–orbit coupling. The free electrons' damping isn't calculated, but taken as 0.1 eV. The transitions between bands are smeared by 0.1 eV, and their lifetimes, which would smooth peaks and dips, are left out.", "A reflectance is a flat surface's at normal incidence, and the colour is that of its mirror reflection in daylight. They and ε are means over polarisations. The film is free-standing and has that mean ε, and the sunlight is AM1.5G. The sphere is far smaller than the wavelength, and a value for a range is a mean over photon energy.", "r²SCAN puts the filled d bands of Ag too high, so any transitions from them begin too low, in a true metal by some tenths of an eV.", "The lowest plasmon is taken as the first energy at which ε₁ rises through zero with an ε₂ under 2, or under 5 if that zero is sharp. The strongest peak of energy loss can lie far higher. Over 8 eV ε₁ often grazes zero, so the plasmon can be many eV wide, and another zero could have counted. Its energy hasn't been tested against measurement."], "structure": {"cell": {"a": 4.631, "c": 11.433}, "sites": [["Sr", "2g", 0, 0.5, 0.2479], ["Ag", "1a", 0, 0, 0], ["Ag", "1b", 0.5, 0.5, 0], ["Ag", "2g", 0, 0.5, 0.6266], ["Zn", "1c", 0.5, 0.5, 0.5], ["Sn", "1d", 0, 0, 0.5], ["Sn", "2g", 0, 0.5, 0.8639]], "relaxed_in": "r²SCAN", "starting_structure": "a calculated one from the Alexandria database"}, "values": {"unscreened_plasma_energy_of_free_electrons_eV": 4.75, "least_unscreened_plasma_energy_over_polarisations_eV": 4.12, "polarisation_of_plasmon_and_onset": "across c", "lowest_plasmon_eV": 11.02, "interband_onset_eV": null, "reflectance_percent": {"450 nm": 43, "550 nm": 63, "633 nm": 64, "650 nm": 65}, "permittivity_at_633_nm": {"ε1": -8.6, "ε2": 12}, "interband_ε2": {"0.5 eV": 77, "0.75 eV": 35, "1 eV": 28, "1.25 eV": 25, "1.5 eV": 17, "2 eV": 11, "3 eV": 7.1, "5 eV": 4.9}, "plasmonic_quality_−ε1/ε2_at_633_nm": 0.72, "colour_CIELAB": {"L*": 83, "a*": -4, "b*": 18, "C*": 18}, "sunlight_absorbed_by_an_opaque_piece_percent": 35, "daylight_through_a_10_nm_film_percent": 39, "width_of_hyperbolic_range_eV": 0.0, "absorption_of_a_small_sphere_in_water_um2_per_um3": {"400 to 700 nm": 30, "700 to 1350 nm": 5.5}, "mean_interband_ε2_from_800_to_2500_nm": 32}, "ground_state": {"method": "r²SCAN", "program": "dft", "energy_above_hull_meV_per_atom": 49, "magnetic_order": "none"}, "notes_on_the_results": {"notes": ["The free electrons' plasma energy is 4.75 eV (5.0 across c and 4.1 along c). The plasmon is given for light polarised across c, where the crystal conducts best. With the transitions between bands, the lowest plasmon lies at 11.02 eV, where that polarisation's ε₁ rises through zero and ε₂, with the free electrons' part, is 0.90.", "Up to 8 eV, the mean ε₂ of the transitions between bands has a local peak of 8.9 at 3.5 eV. For light polarised across c, the ε₂ of the transitions between bands is already over 1 at 0.3 eV, the lowest energy that is looked at, so no onset is given. A clear window, in which it stays under 1 just above the plasmon, is looked for only where the plasmon lies under 5 eV.", "At 633 nm, by axis, ε is −6.3 + 14i across c and −13 + 8.8i along c. Depending on the polarisation, it reflects 59% across c and 76% along c, a contrast of 17 points.", "Between 0.5 and 5 eV, a small sphere of it in water absorbs with its most prominent peak at 2.56 eV, where its cross-section for each volume is 47 μm² per μm³ and ε is −3.2 + 3.4i for the polarisation that absorbs most. By 5 eV that cross-section has risen further, to 97. The sphere's plasmon needs ε₁ near −3.5 and a small ε₂.", "From 2.86 eV to 3.78 eV, ε₁ is negative for one polarisation and positive for another. But to count as hyperbolic it has to be larger in size than ε₂ in both, and no such range is 0.05 eV wide. Within that stretch it comes nearest at 3.09 eV, where ε is −1.1 + 7.7i across c and 0.88 + 6.1i along c."]}, "run_times": {"this_property": ["r²SCAN single point with independent-particle optics (10 atoms, 256 k-points, 128-point k-mesh for the optics, 157 bands, k·p interpolation between the k-points): 3.0 min on 4 vCPUs (AMD EPYC)."]}}